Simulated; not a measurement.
{"material": "amorphous Si₆₈Y₁₉La₁₃ oxynitride with 29% N", "family": "silicate, aluminate and oxynitride glasses", "design": {"Al": 0, "Mg": 0, "Sr": 0, "La": 13, "Y": 19, "Sc": 0, "Ta": 0, "Ti": 0, "nitrogen": 29}, "nominal_atomic_percent": {"Si": 26.08, "Y": 7.29, "La": 4.99, "O": 43.77, "N": 17.88}, "method": "A learned potential (a NEP fitted to r²SCAN) cooled 16 melts of about 399 atoms from 4005 K at 7 K/ps in LAMMPS. Anions were kept from pairing in the melts, and any percentage of N in the name is of the anions. The densities and neighbours are the potential's, at 300 K, over the 16 that stayed amorphous. The mean coordination counts the anions around a cation, which lie within 3.2 Å of La, 2.1 Å of Si and 3 Å of Y, or 0.1 Å more for nitrogen. The neighbours are counted in the same way. The rest are means over small cells, which the potential quenched faster. r²SCAN in the DFT code relaxed the atoms without spin, in a cell whose volume the potential had set, and HSE06 was run on the result. A gap lies between a cell's highest filled and lowest empty levels at Γ, so tail and defect states count. The formation energy is from the elements' crystals and O₂ and N₂ molecules, with no correction. The quench is many orders of magnitude faster than any real melt's, and the glass has no hydrogen or pores, so a deposited film may be denser or lighter. This composition may crystallise, unmix or lose nitrogen when it is really melted.", "check_against_measurements": {"summary": "This method's density was compared with 56 measurements on bulk silicate, aluminate and oxynitride glasses, of which 23 were new after the potential's last refit. It was 4% low on average and 11% low at worst, in the only glass with Ta, and a change between two glasses was off by 3.7% (root mean square). Only one glass had Ti, and every one with nitrogen also had Mg, Sr, Sc, Y or La. The number density is the same quantity over the known mean mass, so it has the same errors. No deposited film was compared, and nor was any gap, formation energy or coordination number.", "properties": {"density": {"bar": "met", "least_change_taken_as_resolved": "8%"}, "number density": {"bar": "met", "least_change_taken_as_resolved": "8%"}}}, "density_g_per_cm3": {"mean": 3.73, "standard_error": 0.014}, "atoms_per_nm3": {"mean": 74.279, "standard_error": 0.228}, "mean_coordination": {"mean": 4.882, "standard_error": 0.013}, "formation_energy_ev_per_atom": {"mean": -2.605, "standard_error": 0.008}, "r2scan_gap_ev": {"mean": 3.45, "standard_error": 0.148}, "hse06_gap_ev": {"mean": 4.449, "standard_error": 0.158}, "each_glass_density_g_per_cm3": [3.795, 3.616, 3.784, 3.764, 3.733, 3.66, 3.749, 3.719, 3.707, 3.722, 3.764, 3.73, 3.778, 3.786, 3.628, 3.746], "neighbours": {"La": {"O": {"number": 5.601, "distance_angstrom": 2.592}, "N": {"number": 1.597, "distance_angstrom": 2.714}}, "Si": {"O": {"number": 2.375, "distance_angstrom": 1.65}, "N": {"number": 1.628, "distance_angstrom": 1.722}}, "Y": {"O": {"number": 4.959, "distance_angstrom": 2.37}, "N": {"number": 1.482, "distance_angstrom": 2.503}}}, "small_cells": {"asked": 6, "relaxed": 6, "with_hse06": 6, "whose_relaxation_ended_early": 0, "with_crystalline_order": 0}, "run_times": ["a learned potential's quench at 7 K/ps in LAMMPS, 4 melts to a run, 4 runs (399 to 401 atoms): 3,395 to 3,739 s each on 4 vCPUs (AMD EPYC).", "a learned potential's quench of 6 small cells in LAMMPS (78 atoms): 186 s on 4 vCPUs (AMD EPYC).", "r²SCAN relaxation, 6 runs (78 to 81 atoms): 37 to 73 s each on 16 vCPUs (Intel Xeon).", "r²SCAN single point, 6 runs (78 to 81 atoms): 7 to 15 s each on 16 vCPUs (Intel Xeon).", "HSE06 single point, 6 runs (78 to 81 atoms): 17 to 47 s each on 16 vCPUs (Intel Xeon)."]}